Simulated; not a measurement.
{"formula": "Sr2MgBiSb", "space_group": "Cmc2_1", "property": "surface energy and band edges", "of": {"face": "(1 3 0)", "termination": "Sr, with Mg at 0.46 Å beneath it as cut"}, "method": {"name": "r²SCAN+rVV10 on a slab, with HSE06 for the band edges that are marked so", "program": "dft", "known_error": "In our tests on ten faces, ionisation energies were on average 0.4 eV off in HSE06 and 0.8 in r²SCAN, and up to 1.1 and 1.7 too low (MgO), and seven faces' affinities 0.3 and 0.4 eV off on average, and up to 0.9 and 1.2; the surface energy is untested."}, "notes": ["The cut breaks 6.5 Sr–Bi (3.40 to 3.48 Å), 2.2 Mg–Sb (2.84 Å) and 2.2 Sr–Sb (3.35 Å) bonds per nm², besides 6.5 Sr–Mg (3.52 to 3.85 Å) contacts, for the two new faces together.", "The slab is bare and stoichiometric. A learned potential (PET-OMat) chose its cut and starting positions, from which r²SCAN+rVV10 relaxed it, with its middle held. A reconstruction may have been missed.", "The remaining notes are on the crystal's structure and ground state.", "Without spin–orbit coupling, the gap in r²SCAN+rVV10 of a compound of Pb, Bi or Po can be far wider than the real one, as it is in PbTe and Bi₂Te₃.", "With spin–orbit coupling a gap in r²SCAN+rVV10 is usually too narrow, so it needn't be nearer the real one than the gap without."], "values": {"surface_energy_J_per_m2": 0.67, "ionisation_energy_eV": 3.31, "electron_affinity_eV": 2.17, "ionisation_energy_hse06_eV": 3.37, "electron_affinity_hse06_eV": 2.07, "gap_at_face_eV": 1.14, "tensile_surface_stress_averaged_over_directions_N_per_m": 0.3, "outer_atoms_move_out_from_slab_middle_A": {"Sr": -0.13}}, "structure": {"cell": {"a": 4.802, "b": 17.878, "c": 8.069}, "sites": [["Sr", "4a", 0, 0.0297, 0], ["Sr", "4a", 0, 0.2056, 0.3367], ["Mg", "4a", 0, 0.4046, 0.1571], ["Bi", "4a", 0, 0.4336, 0.7879], ["Sb", "4a", 0, 0.1708, 0.7431]], "relaxed_in": "r²SCAN+rVV10", "starting_structure": "a calculated one from the Open Quantum Materials Database", "slab": {"atoms": 50, "thickness_A": 18.7, "surface_cell": {"a": 8.07, "b": 11.48, "gamma": 90.0}}}, "ground_state": {"method": "r²SCAN+rVV10", "program": "dft", "energy_above_hull_meV_per_atom": 1, "magnetic_order": "none"}, "notes_on_the_results": {"notes": ["The values leave out spin–orbit coupling, which takes the crystal's gap from 1.14 to 0.75 eV, and can move both band edges."]}, "run_times": {"this_property": ["The learned potential PET-OMat, first guess at the structure, which DFT may not use (10 atoms): 8 s on 4 vCPUs (Intel Xeon).", "The learned potential PET-OMat, screening and relaxations of candidate slabs, 3 runs (at most 128 atoms): from 27 s (1 face) to 3.0 min (13 faces) on 16 vCPUs, summing to 4.2 min.", "r²SCAN+rVV10 relaxation in a fixed cell, 6 runs (cell with vacuum): from 12 s (20 atoms, 8 k-points, 4 steps) to 2.6 min (80 atoms, 6 k-points, 5 steps) on 16 vCPUs (Intel Xeon), summing to 5.3 min.", "r²SCAN+rVV10 single point, 8 runs: from 14 s (30 atoms, 4 k-points, cell with vacuum) to 2.5 min (80 atoms, 8 k-points, cell with vacuum) on 16 vCPUs (Intel Xeon), summing to 5.7 min.", "r²SCAN+rVV10 single point, 4 runs: from 16 s (10 atoms, 45 k-points) to 38 s (20 atoms, 15 k-points, cell with vacuum) on 4 vCPUs (Intel Xeon), summing to 97 s.", "r²SCAN+rVV10 single point with band energies, 3 runs (cell with vacuum): from 82 s (30 atoms, 15 k-points, bands at 22 k-points) to 4.3 min (80 atoms, 8 k-points, bands at 14 k-points) on 16 vCPUs (Intel Xeon), summing to 7.4 min.", "r²SCAN+rVV10 single point with band energies, 2 runs (10 atoms, bands at 1 k-point): 12 s (36 k-points) and 14 s (48 k-points) on 4 vCPUs (Intel Xeon).", "HSE06 single point with band energies (10 atoms, 48 k-points, bands at 2 k-points): 48 s on 16 vCPUs (AMD EPYC).", "HSE06 single point, 3 runs (cell with vacuum): from 69 s (20 atoms, 6 k-points) to 2.0 min (50 atoms, 2 k-points) on 16 vCPUs (Intel Xeon), summing to 4.5 min.", "Together these used 7.6 vCPU-hours.", "These runs were for 3 cuts of its faces together."]}}